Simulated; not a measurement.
{"formula": "MgPd2Zn", "space_group": "P4/mmm", "property": "optical response and colour of a metal", "method": {"name": "r²SCAN", "program": "dft", "known_error": "In our tests on 21 metals, its reflectance near 633 nm missed the measured one by 4 percentage points in the median, but by 19 to 28 in copper, TiN and AuAl₂, and in an earlier test by 38 in VN."}, "notes": ["The spectrum is that of independent particles, without local fields or spin–orbit coupling. The free electrons' damping isn't calculated, but taken as 0.1 eV. The transitions between bands are smeared by 0.1 eV, and their lifetimes, which would smooth peaks and dips, are left out.", "A reflectance is a flat surface's at normal incidence, and the colour is that of its mirror reflection in daylight. They and ε are means over polarisations. The film is free-standing and has that mean ε, and the sunlight is AM1.5G. The sphere is far smaller than the wavelength, and a value for a range is a mean over photon energy.", "The lowest plasmon is taken as the first energy at which ε₁ rises through zero with an ε₂ under 2, or under 5 if that zero is sharp."], "values": {"unscreened_plasma_energy_of_free_electrons_eV": 6.33, "least_unscreened_plasma_energy_over_polarisations_eV": 5.49, "polarisation_of_plasmon_and_onset": "along c", "lowest_plasmon_eV": null, "interband_onset_eV": null, "reflectance_percent": {"450 nm": 53, "550 nm": 59, "633 nm": 65, "650 nm": 67}, "permittivity_at_633_nm": {"ε1": -8.0, "ε2": 11}, "interband_ε2": {"0.5 eV": 70, "0.75 eV": 29, "1 eV": 22, "1.25 eV": 17, "1.5 eV": 13, "2 eV": 10, "3 eV": 7.8, "5 eV": 5.7}, "plasmonic_quality_−ε1/ε2_at_633_nm": 0.73, "colour_CIELAB": {"L*": 82, "a*": 2, "b*": 6, "C*": 6}, "sunlight_absorbed_by_an_opaque_piece_percent": 30, "daylight_through_a_10_nm_film_percent": 36, "width_of_hyperbolic_range_eV": 0.0, "absorption_of_a_small_sphere_in_water_um2_per_um3": {"400 to 700 nm": 26, "700 to 1350 nm": 4.3}, "mean_interband_ε2_from_800_to_2500_nm": 25}, "structure": {"cell": {"a": 4.14, "c": 3.418}, "sites": [["Mg", "1a", 0, 0, 0], ["Pd", "2e", 0, 0.5, 0.5], ["Zn", "1c", 0.5, 0.5, 0]], "relaxed_in": "r²SCAN", "starting_structure": "a calculated one from the Open Quantum Materials Database"}, "ground_state": {"method": "r²SCAN", "program": "dft", "energy_above_hull_meV_per_atom": 0, "magnetic_order": "none"}, "notes_on_the_results": {"notes": ["The free electrons' plasma energy is 6.33 eV (5.5 across c and 7.7 along c). The plasmon is given for light polarised along c, where the crystal conducts best. That polarisation's ε₁ first rises through zero at 7.55 eV, but with an ε₂ of 2.6 that is too damped to count as a plasmon. With such a loss a zero counts only if its width is under a fifth of its energy, and this one's width is 6.11 eV. That polarisation has no plasmon up to 24 eV.", "For light polarised along c, the ε₂ of the transitions between bands is already over 1 at 0.3 eV, the lowest energy that is looked at, so no onset is given.", "At 633 nm, by axis, ε is −5.9 + 14i across c and −12 + 6.0i along c. Depending on the polarisation, it reflects 58% across c and 80% along c, a contrast of 22 points.", "The absorption of a small sphere of it in water has no strong, clear peak between 0.5 and 5 eV, but rises to 76 μm² per μm³ by 5 eV. The sphere's plasmon needs ε₁ near −3.5 and a small ε₂.", "From 7.37 eV to 7.55 eV, ε₁ is negative for one polarisation and positive for another, and that is the widest of several such stretches. But to count as hyperbolic it has to be larger in size than ε₂ in both, and no such range is 0.05 eV wide. Within that stretch it comes nearest at 7.47 eV, where ε is 0.08 + 3.1i across c and −0.06 + 2.6i along c.", "The remaining notes are on the crystal's structure and ground state.", "The crystal's relaxation began in space group Cmmm with 4 atoms in the primitive cell, and ended within 0.03 Å of the higher symmetry of space group P4/mmm."]}, "run_times": {"this_property": ["r²SCAN single point with independent-particle optics (4 atoms, 1,008 k-points, 252-point k-mesh for the optics, 60 bands, k·p interpolation between the k-points): 33 s on 4 vCPUs (Intel Xeon)."]}}